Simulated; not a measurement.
{"formula": "Ti4N3", "space_group": "Cmmm", "property": "electric field gradients and quadrupole couplings", "method": {"name": "r²SCAN", "program": "dft", "known_error": "In our tests on 74 crystals, 83 quadrupole couplings of various elements lay typically 10% from the measured ones, and within 25% four times in five, though small ones can be far off."}, "notes": ["The gradients are for atoms at rest. Vzz is the tensor's principal value of largest size. A coupling is the size of eQVzz/h, for the isotope's tabulated quadrupole moment Q (Stone, IAEA, INDC(NDS)-0833, 2021). A site's number counts its element's sites in the structure's order."], "caution": "Some of these results are doubtful; see the notes after them.", "structure": {"cell": {"a": 5.959, "b": 8.399, "c": 2.999}, "sites": [["Ti", "4g", 0.2607, 0, 0], ["Ti", "4j", 0, 0.2551, 0.5], ["N", "2c", 0.5, 0, 0.5], ["N", "4e", 0.25, 0.25, 0]], "relaxed_in": "r²SCAN", "starting_structure": "a calculated one from the Alexandria database"}, "values": {"sites": {"Ti1": {"Vzz_1e21_V_per_m2": -2.37, "asymmetry": 0.13, "isotope": "49Ti", "quadrupole_coupling_size_MHz": 14.2, "highest_NQR_line_MHz": 3.03}, "Ti2": {"Vzz_1e21_V_per_m2": 0.4, "asymmetry": 0.82, "isotope": "49Ti", "quadrupole_coupling_size_MHz": 2.39, "highest_NQR_line_MHz": 0.475}, "N1": {"Vzz_1e21_V_per_m2": -0.09, "asymmetry": 0.38, "Vzz_axis": "along c", "isotope": "14N", "quadrupole_coupling_size_MHz": 0.043, "highest_NQR_line_MHz": 0.036}, "N2": {"Vzz_1e21_V_per_m2": -0.6, "asymmetry": 0.66, "Vzz_axis": "at 30° to its shortest bond (to Ti)", "isotope": "14N", "quadrupole_coupling_size_MHz": 0.297, "highest_NQR_line_MHz": 0.271}}}, "ground_state": {"method": "r²SCAN", "program": "dft", "energy_above_hull_meV_per_atom": 14, "magnetic_order": "none"}, "notes_on_the_results": {"notes": ["At N1, a coarser mesh of k-points changes the gradient by 14%.", "By Löwdin's projections, N1's p orbital along the axis of Vzz holds 1.41 electrons, and the two across it 1.41 each on average; N2's p orbital along the axis of Vzz holds 1.45 electrons, and the two across it 1.43 each on average. These counts move charge from anions to cations, so they compare only between sites with like neighbours, and to about 0.03 electron. In our tests an imbalance of under 0.2 electron followed the gradient poorly.", "At Ti1 and Ti2, a coarser mesh of k-points may change the gradient by up to a quarter, or by 0.04 × 10²¹ V/m² where it is small.", "Where the asymmetry is near 1, Vzz's sign and axis say little."]}, "run_times": {"this_property": ["r²SCAN single point with electric field gradients, 2 runs (7 atoms): 8 s (2,662 k-points) and 11 s (5,632 k-points) on 16 vCPUs (AMD EPYC).", "r²SCAN single point (7 atoms, 1,152 k-points): 13 s on 4 vCPUs (AMD EPYC).", "Together these used 5.9 vCPU-minutes."]}}